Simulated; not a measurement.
{"formula": "YPd5Ag2", "space_group": "I4/mmm", "property": "Bader charges", "method": {"name": "r²SCAN, with Bader's analysis of the density", "program": "our DFT code", "known_error": "In our tests on over 100 crystals, our DFT code's and VASP's mean charges of an element differed by 0.01 e in the median, and by about 0.3 e at most, in perchlorates, where our DFT code's match a calculation with all the electrons."}, "notes": ["Sites are numbered by element in the order of the structure's list, and are given only where an element's atoms differ by 0.05 e or more.", "A Bader charge is not an oxidation state: in a salt it's usually smaller, and in an alloy it also counts how the atoms share the space.", "Our own script averages the atoms' charges, and gives any maximum of the density on a bond between two like atoms of a non-metal or metalloid to those atoms.", "Electrons between the atoms, as in an electride, count as an atom's unless the density has a maximum there."], "structure": {"cell": {"a": 4.114, "c": 15.732}, "sites": [["Y", "2a", 0, 0, 0], ["Pd", "2b", 0, 0, 0.5], ["Pd", "8g", 0, 0.5, 0.1272], ["Ag", "4e", 0, 0, 0.2507]], "relaxed_in": "r²SCAN", "starting_structure": "a calculated one from the Alexandria database"}, "values": {"mean_charges_e": {"Y": 1.74, "Pd": -0.39, "Ag": 0.11}, "charges_of_unlike_sites_e": {"Pd1": -0.51, "Pd2": -0.36}, "mean_basin_volumes_Å3": {"Y": 13.1, "Pd": 17.6, "Ag": 15.9}}, "ground_state": {"method": "r²SCAN", "program": "our DFT code", "energy_above_hull_meV_per_atom": 8, "magnetic_order": "none"}, "run_times": {"this_property": ["Our DFT code, r²SCAN single point with Bader charges (8 atoms, 800 k-points): 26 s on 4 vCPUs (AMD EPYC)."]}}